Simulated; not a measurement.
{"formula": "RhPt3Sb4", "space_group": "P2/m", "property": "electric field gradients and quadrupole couplings", "method": {"name": "r²SCAN", "program": "dft", "known_error": "These runs use's own PAW data, which differ from the ground state's."}, "notes": ["The gradients are for atoms at rest. Vzz is the tensor's principal value of largest size. A coupling is the size of eQVzz/h, for the isotope's tabulated quadrupole moment Q (Stone, IAEA, INDC(NDS)-0833, 2021). A site's number counts its element's sites in the structure's order.", "Spin–orbit coupling is left out, which can move the gradients at and beside Pt and Sb. In our tests it moved some heavy elements' by next to nothing, and Bi's in Bi₂Se₃ by over half."], "caution": "Some of these results are doubtful; see the notes after them.", "values": {"sites": {"Rh": {"Vzz_1e21_V_per_m2": -1.44, "asymmetry": 0.19}, "Pt1": {"Vzz_1e21_V_per_m2": -10.5, "asymmetry": 0.04, "Vzz_axis": "along a (towards a neighbouring Rh)"}, "Pt2": {"Vzz_1e21_V_per_m2": -7.6, "asymmetry": 0.08, "Vzz_axis": "along a (towards a neighbouring Pt)"}, "Pt3": {"Vzz_1e21_V_per_m2": -7.87, "asymmetry": 0.1, "Vzz_axis": "along a (towards a neighbouring Pt)"}, "Sb1": {"Vzz_1e21_V_per_m2": -6.71, "asymmetry": 0.17, "isotope": "121Sb", "quadrupole_coupling_size_MHz": 88.2, "highest_NQR_line_MHz": 26.3}, "Sb2": {"Vzz_1e21_V_per_m2": -6.97, "asymmetry": 0.72, "isotope": "121Sb", "quadrupole_coupling_size_MHz": 91.5, "highest_NQR_line_MHz": 25.3}}}, "structure": {"cell": {"a": 5.532, "b": 4.125, "c": 7.151, "beta": 90.15}, "sites": [["Rh", "1a", 0, 0, 0], ["Pt", "1d", 0.5, 0, 0], ["Pt", "1f", 0, 0.5, 0.5], ["Pt", "1h", 0.5, 0.5, 0.5], ["Sb", "2m", 0.2472, 0, 0.3286], ["Sb", "2n", 0.243, 0.5, 0.838]], "relaxed_in": "r²SCAN", "starting_structure": "a guess, made by putting other elements into another crystal's structure, and relaxing or resizing it with learned potentials"}, "ground_state": {"method": "r²SCAN", "program": "dft", "energy_above_hull_meV_per_atom": 10, "magnetic_order": "none"}, "notes_on_the_results": {"notes": ["By Löwdin's projections in the DFT code, Pt1's d orbitals hold 9.04 electrons, and dxy + dx²−y² − (dxz + dyz)/2 − dz² is +0.05, with z along the axis of Vzz; Pt2's d orbitals hold 9.05 electrons, and dxy + dx²−y² − (dxz + dyz)/2 − dz² is +0.05, with z along the axis of Vzz; Pt3's d orbitals hold 9.05 electrons, and dxy + dx²−y² − (dxz + dyz)/2 − dz² is +0.05, with z along the axis of Vzz. These counts move charge from anions to cations, so they compare only between sites with like neighbours, and to about 0.03 electron. A positive imbalance makes Vzz more positive, but uneven p orbitals, which aren't counted, often outweigh it.", "The gradient at Pt1, Pt2 and Pt3 is what is left of large parts that cancel.", "At Rh, Sb1 and Sb2, a coarser mesh of k-points may change the gradient by up to a quarter, or by 0.04 × 10²¹ V/m² where it is small.", "We haven't compared a gradient at Pt1, Pt2 and Pt3 with measurement, so the known error doesn't cover it."]}, "run_times": {"this_property": ["r²SCAN single point with electric field gradients (8 atoms, 2,376 k-points): 37 s on 16 vCPUs (Intel Xeon).", "r²SCAN single point with electric field gradients on a coarser k-mesh as a check (8 atoms, 1,134 k-points): 93 s on 4 vCPUs (Intel Xeon).", "r²SCAN single point (8 atoms, 540 k-points): 16 s on 16 vCPUs (AMD EPYC).", "Together these used 20 vCPU-minutes."]}}